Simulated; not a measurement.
{"step": "Al(CH3)2* → Al(CH3)* + CH3*", "face": "Rh(100)", "about": "Part of a network of reactions for the thermal atomic layer deposition of Rh on itself. The slab was cut from the crystal at rev-vdW-DF2's lattice (a = 3.811 Å), and is 7.6 Å thick, with its lowest 60% of atoms held. In rev-vdW-DF2 its surface energy is 14% above that of the lowest face that was tried, (111). In rev-vdW-DF2's tests of this slab with Cl, CO and an adatom, a finer k-mesh than the energies' moved an energy of adsorption by up to 0.01 eV (0.6%), a wider cell (where the site was the same) by 0.007 eV (0.4%), and more held layers by 0.02 eV (1.1%), where the percentages are of those energies' mean size.", "method": "Plane-wave PAW DFT in our DFT code. rev-vdW-DF2 made the structures and vibrations, from starts that learned potentials proposed, and r²SCAN+rVV10, optB88-vdW and RPBE are single points on those structures. optB88-vdW is close kin to rev-vdW-DF2, so their agreement shows little, and RPBE has no dispersion, so it binds large fragments too weakly. A star marks what is adsorbed. Each fragment is alone in its cell on a clean face, where a film that grows is crowded and rough. Energies are electronic, with no zero-point energy unless they say so. The slab is Rh80, with its lowest 48 atoms held, in a cell of 1.16 nm² by 25 Å, with a dipole correction. Its k-mesh is 2×2 shifted for structures and 3×3 for energies, which are extrapolated from a Gaussian smearing of 0.2 eV. Each energy had a search for lower electronic states. rev-vdW-DF2's also tested for a magnet, and the other methods have spin only where it found one. Wavenumbers are with the slab held still, so by the reduced mass the stretch of a bond to one of its atoms is too low, by up to about half where that atom is much the lighter. Reactants and products are each at their lowest found, and apart, from runs that aren't among those timed here. Atoms count as bonded within 1.22 times the sum of their covalent radii plus 0.1 Å, and hollows of different stacking aren't told apart.", "search": "The learned potential PET-MAD began 18 scans and 40 guesses with the bonds half made, and refined the lowest, which it also tried at 24 other places. Another learned potential climbed from 32 copies of the lowest tops. DFT tried 3 of the lowest paths, and a lower one may exist. Moves between sites and conformers are taken to be faster than the step. One calculator jumped between all these structures, which is the likely cause of any warning on its trajectory's energy.", "known_errors": ["Against 15 barriers of small molecules on Ru, Rh, Ir and NiAl, derived from measurements (three are those of functionals that match molecular beams, one of them RPBE), the mean absolute error was 0.41 eV (46% of the mean size) in rev-vdW-DF2, 0.50 (55%) in r²SCAN+rVV10, 0.35 (39%) in optB88-vdW and 0.16 (18%) in RPBE. On average rev-vdW-DF2 put the 7 from the gas 0.56 eV (77%) too low, the 5 splittings on the surface 0.29 eV (31%) too low and the 3 recombinations 0.28 eV (22%) too high. In rev-vdW-DF2, 29 differences between them of over 0.2 eV (0.87 on average) were 58% off, and 86% had the right sign. So rev-vdW-DF2 missed our pass mark (0.2 eV and 25%, with differences under 50% off and 85% right in sign). RPBE met it. Trends between faces are barely tested. No measured case had a halogen, a precursor or a large ligand, or was on Mo or a silicide.", "In all 26 whole reactions that were checked against tabulated enthalpies (of metal halides, carbonyls and RuO₄), all four methods put the way from the gaseous precursor to the film too far uphill, by a mean 1.6 to 1.9 eV a molecule (47% to 57% of the mean size). Their spread doesn't show this error, and how it's shared among the steps is unknown.", "A random 162 steps were searched again on PET-MAD alone, about three times as hard and from another seed. In rev-vdW-DF2 its top was over 0.1 eV lower (about 14% of a typical barrier) in 24, and that much higher in 11. Only 10 of the lower ones were converged saddles that lead to the products, and those were at most 0.5 eV lower.", "As a test of the program alone, VASP made r²SCAN+rVV10 single points on the same structures for 1099 steps of smaller fragments without spin. Its barriers differed from our DFT code's by a mean 0.004 eV (0.6% of their mean size), and by at most 0.03."], "outcome": "The top is a saddle that was converged on DFT's forces, with a negative curvature along its mode. DFT relaxations from its two sides gave the structures before and after it. Those could stop at 0.05 eV/Å, so either may be a shelf and no true minimum. The saddle's mode hardly changes the reacting Al–C distance, so it's mainly another motion, such as a turn, a slide or an approach to the slab.", "top_above_the_reactants_eV": {"rev-vdW-DF2": 0.06, "r²SCAN+rVV10": 0.06, "optB88-vdW": 0.07, "RPBE": 0.14, "range": "0.08 eV, of values near zero (0.01 eV without RPBE)"}, "reaction_energy_eV": {"rev-vdW-DF2": -0.72, "r²SCAN+rVV10": -0.71, "optB88-vdW": -0.71, "RPBE": -0.8, "range": "0.09 eV, 12% of their mean size (0.01 eV without RPBE)", "signs": "agree"}, "rates": {"about": "By transition-state theory, at kT/h over the highest in free energy of the top and the two sides, with no tunnelling, diffusion or count of equivalent paths. Where two fragments meet, a constant is per site, and is to be multiplied by both coverages. The adsorbate's atoms vibrate harmonically on a rigid slab, with imaginary modes and those under 50 cm⁻¹ raised to that, which understates the entropy of what is loosely bound.", "°C": [200, 300, 400], "forward": {"rev-vdW-DF2_zero_point_change_to_the_top_eV": 0.01, "rev-vdW-DF2_prefactor_over_the_top_at_300_°C_per_s": "7.7e+11", "log10_rate_constant_per_s": {"rev-vdW-DF2": [11.2, 11.3, 11.4], "r²SCAN+rVV10": [11.1, 11.3, 11.3], "optB88-vdW": [11.0, 11.2, 11.3], "RPBE": [10.3, 10.6, 10.8], "range": [0.9, 0.7, 0.6], "range_without_RPBE": [0.2, 0.1, 0.1]}}, "backward": {"rev-vdW-DF2_zero_point_change_to_the_top_eV": 0.01, "rev-vdW-DF2_prefactor_over_the_top_at_300_°C_per_s": "5.5e+11", "log10_rate_constant_per_s": {"rev-vdW-DF2": [3.3, 4.8, 5.8], "r²SCAN+rVV10": [3.5, 4.9, 5.9], "optB88-vdW": [3.4, 4.8, 5.9], "RPBE": [1.7, 3.4, 4.7], "range": [1.8, 1.5, 1.2], "range_without_RPBE": [0.2, 0.1, 0.1]}}}, "in_rev-vdW-DF2": {"apart": {"Al(CH3)2*": "Al to 4 Rh; C to 1 Rh (×2)", "Al(CH3)*": "Al to 4 Rh", "CH3*": "C to 2 Rh; H to 1 Rh"}, "along_the_path": {"before": {"eV_against_the_top_on_the_structures_mesh": 0.0, "parting_Al1–C6_Å": 2.35, "bonded": "Al to 4 Rh; C to 1 Rh (×2)"}, "top": {"eV_against_the_top_on_the_structures_mesh": 0.0, "parting_Al1–C6_Å": 2.38, "bonded": "Al to 4 Rh; C to 1 Rh"}, "after": {"eV_against_the_top_on_the_structures_mesh": -0.65, "parting_Al1–C6_Å": 3.14, "bonded": "Al to 4 Rh; C to 2 Rh; H to 1 Rh"}}, "at_the_top": {"bonds_to_the_slab_Å": {"Al1–Rh(s)": [2.44, 2.48, 2.49, 2.54], "C6–Rh(s)": [2.15]}, "own_bonds_Å": {"Al1–C2": 2.02, "C2–H3": 1.1, "C2–H4": 1.12, "C2–H5": 1.1, "Al1–C6": 2.38, "C6–H7": 1.12, "C6–H8": 1.1, "C6–H9": 1.1}, "bader_charge_e": 1.03, "bader_charges_e": {"Al1": 1.95, "C2": -0.68, "H3": 0.03, "H4": 0.02, "H5": 0.03, "C6": -0.31, "H7": -0.07, "H8": 0.03, "H9": 0.03}, "work_function_eV": {"clean": 5.37, "with_it": 4.74}, "d_band_centre_of_the_bonded_atoms_when_clean_eV": -1.69, "largest_move_of_a_slab_atom_Å": 0.17, "wavenumbers_cm-1": "60i 83 96 161 184 198 220 242 264 415 502 578 622 657 680 1167 1193 1324 1346 1368 1391 2705 2778 2916 2955 3003 3033", "structure_Å": "Al1 0.00 0.00 1.59; C2 -0.90 1.44 2.69; H3 -0.13 2.03 3.19; H4 -1.55 2.20 2.17; H5 -1.57 0.95 3.42; C6 -1.43 -1.79 2.26; H7 -0.66 -1.47 3.01; H8 -2.40 -1.42 2.62; H9 -1.38 -2.89 2.31; Rh(s) 1.39 -1.33 0.03; Rh(s) 1.40 1.39 0.00; Rh(s) -1.37 -1.40 0.14; Rh(s) -1.39 1.45 0.13"}}, "run_times": ["a search for a fragment's poses with the learned potential PET-MAD (89 atoms): 857 s on 16 vCPUs (Intel Xeon).", "a search for a step's saddles with the learned potential PET-MAD (89 atoms): 1,333 s on 16 vCPUs (AMD EPYC).", "rev-vdW-DF2 search for a saddle and its ends in our DFT code, with the learned potential PET-MAD choosing the steps, 2 runs (89 atoms): 986 to 2,170 s each on 16 vCPUs (AMD EPYC, Intel Xeon).", "rev-vdW-DF2 relaxation of a slab in our DFT code (80 atoms): 67 s on 16 vCPUs (Intel Xeon).", "rev-vdW-DF2 single point on a slab in our DFT code, with a search for lower electronic states, 3 runs (80 to 89 atoms): 36 to 803 s each on 16 vCPUs (AMD EPYC, Intel Xeon).", "r²SCAN+rVV10 single point on a slab in our DFT code, with a search for lower electronic states, 2 runs (80 to 89 atoms): 157 to 773 s each on 16 vCPUs (AMD EPYC, Intel Xeon).", "optB88-vdW single point on a slab in our DFT code, with a search for lower electronic states, 2 runs (80 to 89 atoms): 129 s each on 16 vCPUs (Intel Xeon).", "RPBE single point on a slab in our DFT code, with a search for lower electronic states, 2 runs (80 to 89 atoms): 66 to 153 s each on 16 vCPUs (AMD EPYC, Intel Xeon).", "searches for saddles and their ends with a learned potential, and not DFT (89 atoms): 17 s on one shared H100.", "rev-vdW-DF2 force constants of an adsorbate by finite differences in our DFT code, 2 runs (89 atoms): 860 to 1,141 s each on 16 vCPUs (AMD EPYC, Intel Xeon)."]}